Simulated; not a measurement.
{"formula": "Co5CuAl6", "space_group": "Cmmm", "property": "magnetic ground state among collinear orders", "method": {"name": "r²SCAN", "program": "dft", "known_error": "On metals of V to Ni other than oxides and halides in our tests, it told rightly whether a magnet has a net moment or is an antiferromagnet in 82 of 96, made strong magnets' net moments 14% too large on average, and gave moments to 13 of 22 that have no magnetic order. Its competing phases and elements may have used any of our builds. Put on one zero, their energies agreed within 0.13 meV per atom in nine of ten, but about one magnetic run in fifty ended in another state."}, "notes": ["The moments are spins alone, and a site's is that within a sphere whose radius is about 0.4 of its atom's shortest bond.", "A label such as Co1 counts that element's sites, in the structure's order.", "The polarisation is averaged over about 0.1 eV, and is negative since it favours the spin of the negative moments.", "Moments that are too large can reverse the polarisation's sign, as they do in iron.", "r²SCAN puts the magnetic metals Cr, Fe and Co too low in energy beside many of their compounds, so one that has been made can seem unstable, most of all where that element is among its competing phases.", "In our tests r²SCAN made most magnetic metals' net moments too large, a few by over half. A weak moment can be several times too large, and even a large one may not be real."], "caution": "Some of these results are doubtful; see the notes after them.", "structure": {"cell": {"a": 4.077, "b": 12.239, "c": 5.639}, "sites": [["Co", "2a", 0, 0, 0], ["Co", "4i", 0, 0.3344, 0], ["Co", "4j", 0, 0.3355, 0.5], ["Cu", "2d", 0, 0, 0.5], ["Al", "4l", 0, 0.5, 0.2403], ["Al", "8n", 0, 0.1701, 0.2448]], "relaxed_in": "r²SCAN", "starting_structure": "a calculated one from the Alexandria database"}, "values": {"magnetic_order": "ferrimagnetic", "kind_of_order_is_decided_in_this_method": false, "net_moment_μB_per_formula_unit": 0.05, "magnetisation_T": 0.004, "site_moments_μB": {"Co1": -0.97, "Co2": -0.59, "Co3": 1.0, "Cu": 0.04}, "spin_polarisation_at_fermi_level_percent": -14, "list_of_orders": [{"order": "the ground state's order (spins opposed in all of the Co2–Co3 pairs at 2.82 Å and none of the Co3–Co3 pairs at 2.92 Å)", "energy_meV_per_magnetic_atom": -11.7}, {"order": "parallel spins", "energy_meV_per_magnetic_atom": 0}, {"order": "spins opposed in all of the Co3–Co3 pairs at 2.92 Å (0.9 μB on only 3/5 of the Co)", "energy_meV_per_magnetic_atom": 29}]}, "ground_state": {"method": "r²SCAN", "program": "dft", "energy_above_hull_meV_per_atom": 17}, "notes_on_the_results": {"notes": ["By their coarse meshes of k-points, the list's energies can be several meV off.", "The magnetic order is undecided, since the lowest states are too close to rank with confidence. One of them has a net moment of 1.8 μB per formula unit, and the values are for another. Spins are opposed in all of the Co2–Co3 pairs at 2.82 Å and in none of the Co1–Co2 pairs at 2.87 Å.", "This is the lowest state found from 34 collinear starts. The list's distances and energies, per Co, are from rougher runs with fewer k-points, on one structure close to the final one. With the two compared states relaxed and with the full k-points, this state lies 6.4 meV per Co below parallel spins."]}}